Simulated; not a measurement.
{"formula": "Ca2Mg5Si8O22(OH)2", "space_group": "C2/m", "property": "spin–orbit splittings at the band edges", "method": {"name": "r²SCAN with spin–orbit coupling", "program": "dft", "known_error": "In our tests on 11 semiconductors with no atom heavier than tellurium, r²SCAN's split-off energies were typically 5% under the measured ones (in Carrier and Wei, arXiv:cond-mat/0403409), while its gaps are usually too narrow, and its spin splittings have had only one test against measurement (Sakano et al., arXiv:1205.3005)."}, "notes": ["The bands, and so the gap, were made self-consistent with spin–orbit coupling, with no atom moved.", "The crystal has an inversion, which with time reversal keeps every level twofold, so no band's spins are split.", "Coordinates of k are in the reciprocal axes of the conventional cell.", "The remaining notes are on the crystal's structure and ground state.", "The gap in r²SCAN is typically 20 to 30% too narrow, by our tests."], "structure": {"cell": {"a": 9.849, "b": 18.033, "c": 5.28, "beta": 104.69}, "sites": [["Ca", "4g", 0, 0.2779, 0], ["Mg", "2c", 0, 0, 0.5], ["Mg", "4g", 0, 0.0878, 0], ["Mg", "4h", 0, 0.1764, 0.5], ["H", "4i", 0.2108, 0, 0.2658], ["Si", "8j", 0.212, 0.3285, 0.6962], ["Si", "8j", 0.2203, 0.4158, 0.2039], ["O", "4i", 0.1101, 0, 0.2154], ["O", "4i", 0.3368, 0, 0.7901], ["O", "8j", 0.1114, 0.0861, 0.7175], ["O", "8j", 0.1184, 0.1715, 0.2239], ["O", "8j", 0.1345, 0.2517, 0.7083], ["O", "8j", 0.154, 0.3653, 0.4004], ["O", "8j", 0.1566, 0.3815, 0.9109]], "relaxed_in": "r²SCAN", "starting_structure": "a measured one from the Crystallography Open Database"}, "values": {"r²SCAN_gap_without_the_coupling_eV": 5.79, "r²SCAN_gap_with_the_coupling_eV": 5.79, "valence_top_at": "zone-boundary point k = (0, 1, 0)", "conduction_bottom_at": "Γ", "valence_spin_splitting_meV": 0, "valence_spin_splitting_coefficient_α_eV_Å": 0, "conduction_spin_splitting_meV": 0, "conduction_spin_splitting_coefficient_α_eV_Å": 0}, "ground_state": {"method": "r²SCAN", "program": "dft", "energy_above_hull_meV_per_atom": 0, "magnetic_order": "none"}, "notes_on_the_results": {"notes": ["Without the coupling, neither edge is a threefold level that lies clear of the other bands, so no split-off energy is given."]}, "run_times": {"this_property": ["r²SCAN+SOC single point with band energies (41 atoms, 24 k-points, with a search for the band edges over many further k-points): 53 s on 16 vCPUs (AMD EPYC)."]}}